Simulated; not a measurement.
{"series": "the passivants of one O vacancy (at O246, a vacancy of O) in a stack of SiO₂ on the polar faces of GaN, by the passivant", "what_changes": "the passivant", "about": "These values are gathered from the members' own records, and the series may have further members that aren't given here. A pair of members is compared in the methods that have both. The methods disagree on it if two put it in opposite orders, each by more than any stated margin, and it's otherwise too close to tell if one is within that margin. Signs are counted likewise. A percentage is null where the mean size is within the margin. Agreement between methods doesn't show that they're right.", "quantities": [{"quantity": "the binding energy against the free atoms or radicals, in eV, with the Fermi level at mid-gap in GaN"}, {"quantity": "the energy that passivation takes up, in eV, with atoms exchanged with their elements and the Fermi level at mid-gap in GaN"}, {"quantity": "the level +3/+2 with the passivant, in eV over the valence edge of GaN", "methods_and_checks": ["Plane-wave PAW DFT, with waves that fade out about a cutoff of 510 eV and end at 561, the one k-point (¼, ¼, ¼) and 0.01 eV of Gaussian smearing. The meta-GGA r²SCAN and the screened hybrid HSE06 each relaxed all the atoms, at a fixed lattice. The learned potential PET-MAD proposed the forms. Each defect is in its lowest held charge, and a group such as OH is whole unless a note says otherwise. A layer's band edges are calculated apart, in the same functional on a k-mesh, and lined up by the potential at its inner atoms. They are the bulk material's, and lack a thin layer's confinement, though a monolayer's are those of the lone sheet. A crystal's have r²SCAN's shift from spin–orbit coupling, which nothing else has, and a glass's lie in the tails of its bands. Against 10 measured activation energies of H₂'s reaction with dangling bonds and of the H's loss, with zero-point terms, HSE06 was 0.35 eV off on average (16% of their size). That missed our marks, but beat predicting no change between like cases. The others' mean misses were: HISS 0.36 eV (17%), r²SCAN 0.39 eV (18%). At the Si and Ge of a channel, its barriers counted from H₂ in the gas were on average 0.33 eV too low (21%), and its energies to free an H atom 0.48 eV too high (18%). Some of the measured barriers count from H₂ dissolved in the oxide, which could move that first error by 0.1 eV (6%) either way. Those are all in Si, SiGe, SiC or SiO₂, and no other material's, passivant's or step's energy was checked. r²SCAN's anharmonic X–H stretches were on average 2.6% from 12 measured ones, some of them on free surfaces. That failed our check, as it did no better between like cases than predicting no change. Against 10 measured levels of dangling bonds at Si and SiC under SiO₂, HSE06 was 0.58 eV off on average (28% of the gap). That failed our check, as it did no better between like cases than predicting no change. On Si its +1/0 levels were on average 0.31 eV too low (28%), and its 0/−1 levels 0.13 eV too high (12%). On SiC those of a C adatom over a second-layer C, which may not be the measured centre, were 2.01 eV too high (62%). On the hollow site, which was tried afterwards, its +1/0 level was 0.43 eV too low (13%), and its 0/−1 level 0.92 eV too high (28%). Against 46 measured levels of main-group defects in bulk crystals, placed in the middle of such stacks' channels, HSE06 gave a value for 43, and was 0.13 eV off on average (7% of the gap). That missed our marks, but beat predicting no change between like cases. Against 24 measured levels of transition metals placed likewise, HSE06 was 0.18 eV off on average (13% of the gap). That passed our check. Against 9 measured levels in insulators, which are less surely assigned, HSE06 gave a value for 7, and was 0.54 eV off on average (8% of the insulator's calculated gap), mostly too low. That missed our marks, but beat predicting no change between like cases. Against 36 measured valence offsets at insulators, HSE06 was 0.73 eV off on average (36% of their size), mostly too low. That missed our marks, but beat predicting no change between like cases. HSE06's isotropic hyperfine couplings were a median of 22% from 9 measured ones. That missed our marks, but beat predicting no change between like cases. For SiO₂ on the polar faces of GaN, the HSE06 barrier for holes from GaN into amorphous SiO₂, at its (0001) face, is 1.16 eV (53%) under the median of 4 laboratories' measurements, which span 1.4 eV. For SiO₂ on the polar faces of GaN, the HSE06 barrier for holes from GaN into amorphous SiO₂, at its (000-1) face, is 1.60 eV (60%) under the median of 2 laboratories' measurements, which span 1.1 eV. For SiO₂ on the polar faces of GaN, the HSE06 barrier for electrons from GaN into amorphous SiO₂, at its (0001) face, is 0.31 eV (11%) over one laboratory's measurement. For SiO₂ on the polar faces of GaN, the HSE06 barrier for electrons from GaN into amorphous SiO₂, at its (000-1) face, is 1.10 eV (52%) over one laboratory's measurement."], "members": [{"member": "2 H", "note": "In HSE06 these two charges are never the lowest together. In HSE06's charge +4 the passivant has left the vacancy's neighbours, and bonds only to O162, O249 and O160. That charge's energies and levels are those of the open vacancy with the passivant beside it. In HSE06's charge +3 the passivant has left the vacancy's neighbours, and bonds only to O162 and O160. The vacancy has itself moved or spread, so that charge's energies and levels include a rearrangement, which the bare defect's may lack. Bare: In HSE06 these atoms have left their sites in the clean stack, by up to 2.0 Å: in charge +2, O158. The energies and levels of such a charge include that rearrangement. Bare: In HSE06's charge +2 the stack has rebonded well beyond the defect, and an atom over 5 Å away has moved by over 1 Å. Its energy and levels include that rearrangement. With the passivant: In HSE06's charge +3 every held start rebonded, so that the defect left the site at which it was made, or spread into the glass. A level to a charge that stayed includes that rearrangement, which needn't be undone when the carrier returns. With the passivant: In r²SCAN charge +4 lies 0.96 eV lower, by its relaxation alone, once the defect has moved to a site nearby, which isn't counted here. With the passivant: In HSE06 these atoms have left their sites in the clean stack, by up to 2.0 Å: in charge +4, O158; in charge +2, O162. The energies and levels of such a charge include that rearrangement.", "HSE06": 1.09, "HISS": 1.34, "TASK": 0.66, "r²SCAN": 0.51}, {"member": "H", "note": "In HSE06 these two charges are never the lowest together. In HSE06's charge +3 the passivant has left the vacancy's neighbours, and bonds only to O249. That charge's energies and levels are those of the open vacancy with the passivant beside it. In HSE06's charge +2 the passivant has left the vacancy's neighbours, and bonds only to N6. That charge's energies and levels are those of the open vacancy with the passivant beside it. In HSE06's charge +1 the passivant has left the vacancy's neighbours, and bonds only to N6. That charge's energies and levels are those of the open vacancy with the passivant beside it. Bare: In HSE06 these atoms have left their sites in the clean stack, by up to 2.0 Å: in charge +2, O158. The energies and levels of such a charge include that rearrangement. Bare: In HSE06's charge +2 the stack has rebonded well beyond the defect, and an atom over 5 Å away has moved by over 1 Å. Its energy and levels include that rearrangement. With the passivant: In r²SCAN charge +3 lies 0.89 eV lower, by its relaxation alone, once the defect has moved to a site nearby, which isn't counted here. With the passivant: In r²SCAN charge +2 lies 1.13 eV lower, by its relaxation alone, once the defect has moved to a site nearby, which isn't counted here. With the passivant: In r²SCAN charge +1 lies 0.75 eV lower, by its relaxation alone, once the defect has moved to a site nearby, which isn't counted here. With the passivant: In HSE06 these atoms have left their sites in the clean stack, by up to 2.0 Å: in charge +3, O158. The energies and levels of such a charge include that rearrangement.", "HSE06": 2.65, "HISS": 2.81, "r²SCAN": 2.01}]}, {"quantity": "the level +2/+1 with the passivant, in eV over the valence edge of GaN", "methods_and_checks": ["Plane-wave PAW DFT, with waves that fade out about a cutoff of 510 eV and end at 561, the one k-point (¼, ¼, ¼) and 0.01 eV of Gaussian smearing. The meta-GGA r²SCAN and the screened hybrid HSE06 each relaxed all the atoms, at a fixed lattice. The learned potential PET-MAD proposed the forms. Each defect is in its lowest held charge, and a group such as OH is whole unless a note says otherwise. A layer's band edges are calculated apart, in the same functional on a k-mesh, and lined up by the potential at its inner atoms. They are the bulk material's, and lack a thin layer's confinement, though a monolayer's are those of the lone sheet. A crystal's have r²SCAN's shift from spin–orbit coupling, which nothing else has, and a glass's lie in the tails of its bands. Against 10 measured activation energies of H₂'s reaction with dangling bonds and of the H's loss, with zero-point terms, HSE06 was 0.35 eV off on average (16% of their size). That missed our marks, but beat predicting no change between like cases. The others' mean misses were: HISS 0.36 eV (17%), r²SCAN 0.39 eV (18%). At the Si and Ge of a channel, its barriers counted from H₂ in the gas were on average 0.33 eV too low (21%), and its energies to free an H atom 0.48 eV too high (18%). Some of the measured barriers count from H₂ dissolved in the oxide, which could move that first error by 0.1 eV (6%) either way. Those are all in Si, SiGe, SiC or SiO₂, and no other material's, passivant's or step's energy was checked. r²SCAN's anharmonic X–H stretches were on average 2.6% from 12 measured ones, some of them on free surfaces. That failed our check, as it did no better between like cases than predicting no change. Against 10 measured levels of dangling bonds at Si and SiC under SiO₂, HSE06 was 0.58 eV off on average (28% of the gap). That failed our check, as it did no better between like cases than predicting no change. On Si its +1/0 levels were on average 0.31 eV too low (28%), and its 0/−1 levels 0.13 eV too high (12%). On SiC those of a C adatom over a second-layer C, which may not be the measured centre, were 2.01 eV too high (62%). On the hollow site, which was tried afterwards, its +1/0 level was 0.43 eV too low (13%), and its 0/−1 level 0.92 eV too high (28%). Against 46 measured levels of main-group defects in bulk crystals, placed in the middle of such stacks' channels, HSE06 gave a value for 43, and was 0.13 eV off on average (7% of the gap). That missed our marks, but beat predicting no change between like cases. Against 24 measured levels of transition metals placed likewise, HSE06 was 0.18 eV off on average (13% of the gap). That passed our check. Against 9 measured levels in insulators, which are less surely assigned, HSE06 gave a value for 7, and was 0.54 eV off on average (8% of the insulator's calculated gap), mostly too low. That missed our marks, but beat predicting no change between like cases. Against 36 measured valence offsets at insulators, HSE06 was 0.73 eV off on average (36% of their size), mostly too low. That missed our marks, but beat predicting no change between like cases. HSE06's isotropic hyperfine couplings were a median of 22% from 9 measured ones. That missed our marks, but beat predicting no change between like cases. For SiO₂ on the polar faces of GaN, the HSE06 barrier for holes from GaN into amorphous SiO₂, at its (0001) face, is 1.16 eV (53%) under the median of 4 laboratories' measurements, which span 1.4 eV. For SiO₂ on the polar faces of GaN, the HSE06 barrier for holes from GaN into amorphous SiO₂, at its (000-1) face, is 1.60 eV (60%) under the median of 2 laboratories' measurements, which span 1.1 eV. For SiO₂ on the polar faces of GaN, the HSE06 barrier for electrons from GaN into amorphous SiO₂, at its (0001) face, is 0.31 eV (11%) over one laboratory's measurement. For SiO₂ on the polar faces of GaN, the HSE06 barrier for electrons from GaN into amorphous SiO₂, at its (000-1) face, is 1.10 eV (52%) over one laboratory's measurement."], "members": [{"member": "2 H", "note": "In HSE06 these two charges are never the lowest together. In HSE06's charge +4 the passivant has left the vacancy's neighbours, and bonds only to O162, O249 and O160. That charge's energies and levels are those of the open vacancy with the passivant beside it. In HSE06's charge +3 the passivant has left the vacancy's neighbours, and bonds only to O162 and O160. The vacancy has itself moved or spread, so that charge's energies and levels include a rearrangement, which the bare defect's may lack. Bare: In HSE06 these atoms have left their sites in the clean stack, by up to 2.0 Å: in charge +2, O158. The energies and levels of such a charge include that rearrangement. Bare: In HSE06's charge +2 the stack has rebonded well beyond the defect, and an atom over 5 Å away has moved by over 1 Å. Its energy and levels include that rearrangement. With the passivant: In HSE06's charge +3 every held start rebonded, so that the defect left the site at which it was made, or spread into the glass. A level to a charge that stayed includes that rearrangement, which needn't be undone when the carrier returns. With the passivant: In r²SCAN charge +4 lies 0.96 eV lower, by its relaxation alone, once the defect has moved to a site nearby, which isn't counted here. With the passivant: In HSE06 these atoms have left their sites in the clean stack, by up to 2.0 Å: in charge +4, O158; in charge +2, O162. The energies and levels of such a charge include that rearrangement.", "HSE06": 2.91, "HISS": 3.19, "TASK": 2.44, "r²SCAN": 2.25}, {"member": "H", "note": "In HSE06 these two charges are never the lowest together. In HSE06's charge +3 the passivant has left the vacancy's neighbours, and bonds only to O249. That charge's energies and levels are those of the open vacancy with the passivant beside it. In HSE06's charge +2 the passivant has left the vacancy's neighbours, and bonds only to N6. That charge's energies and levels are those of the open vacancy with the passivant beside it. In HSE06's charge +1 the passivant has left the vacancy's neighbours, and bonds only to N6. That charge's energies and levels are those of the open vacancy with the passivant beside it. Bare: In HSE06 these atoms have left their sites in the clean stack, by up to 2.0 Å: in charge +2, O158. The energies and levels of such a charge include that rearrangement. Bare: In HSE06's charge +2 the stack has rebonded well beyond the defect, and an atom over 5 Å away has moved by over 1 Å. Its energy and levels include that rearrangement. With the passivant: In r²SCAN charge +3 lies 0.89 eV lower, by its relaxation alone, once the defect has moved to a site nearby, which isn't counted here. With the passivant: In r²SCAN charge +2 lies 1.13 eV lower, by its relaxation alone, once the defect has moved to a site nearby, which isn't counted here. With the passivant: In r²SCAN charge +1 lies 0.75 eV lower, by its relaxation alone, once the defect has moved to a site nearby, which isn't counted here. With the passivant: In HSE06 these atoms have left their sites in the clean stack, by up to 2.0 Å: in charge +3, O158. The energies and levels of such a charge include that rearrangement.", "HSE06": 0.91, "HISS": 1.21, "TASK": 0.56, "r²SCAN": 0.39}, {"member": "NH", "note": "In HSE06 these two charges are never the lowest together. In HSE06's charge +2 the group has come apart, as H268 has left it. In HSE06's charge +1 the group has come apart, as H268 has left it. In HSE06's charge 0 the group has come apart, as H268 has left it. In HSE06's charge +2 the passivated vacancy has moved or spread, by the test that the bare one has. Such a charge's energies and levels include that rearrangement. Bare: In HSE06 these atoms have left their sites in the clean stack, by up to 2.0 Å: in charge +2, O158. The energies and levels of such a charge include that rearrangement. Bare: In HSE06's charge +2 the stack has rebonded well beyond the defect, and an atom over 5 Å away has moved by over 1 Å. Its energy and levels include that rearrangement. With the passivant: In HSE06 these atoms have left their sites in the clean stack, by up to 1.7 Å: in charge +2, N267 and O170. The energies and levels of such a charge include that rearrangement. With the passivant: In charge 0 the atoms ended in different forms in HSE06 and r²SCAN, so part of their difference is one of structure.", "HSE06": 2.0, "HISS": 2.18, "TASK": 1.12, "r²SCAN": 1.13}], "agreement": {"margin": 0.05, "HISS against HSE06": {"on_each_member's_sign": {"agree": 3, "disagree": 0}, "on_each_pair's_order": {"agree": 3, "disagree": 0}, "mean_difference": 0.253, "mean_absolute_difference_as_percent_of_the_mean_size": 13.1, "mean_absolute_difference_in_changes_between_members_as_percent_of_their_mean_size": 6.0}, "TASK against HSE06": {"on_each_member's_sign": {"agree": 3, "disagree": 0}, "on_each_pair's_order": {"agree": 3, "disagree": 0}, "mean_difference": -0.567, "mean_absolute_difference_as_percent_of_the_mean_size": 29.2, "mean_absolute_difference_in_changes_between_members_as_percent_of_their_mean_size": 26.5}, "r²SCAN against HSE06": {"on_each_member's_sign": {"agree": 3, "disagree": 0}, "on_each_pair's_order": {"agree": 3, "disagree": 0}, "mean_difference": -0.683, "mean_absolute_difference_as_percent_of_the_mean_size": 35.2, "mean_absolute_difference_in_changes_between_members_as_percent_of_their_mean_size": 17.5}}}, {"quantity": "the level +2/0 with the passivant, in eV over the valence edge of GaN", "methods_and_checks": ["Plane-wave PAW DFT, with waves that fade out about a cutoff of 510 eV and end at 561, the one k-point (¼, ¼, ¼) and 0.01 eV of Gaussian smearing. The meta-GGA r²SCAN and the screened hybrid HSE06 each relaxed all the atoms, at a fixed lattice. The learned potential PET-MAD proposed the forms. Each defect is in its lowest held charge, and a group such as OH is whole unless a note says otherwise. A layer's band edges are calculated apart, in the same functional on a k-mesh, and lined up by the potential at its inner atoms. They are the bulk material's, and lack a thin layer's confinement, though a monolayer's are those of the lone sheet. A crystal's have r²SCAN's shift from spin–orbit coupling, which nothing else has, and a glass's lie in the tails of its bands. Against 10 measured activation energies of H₂'s reaction with dangling bonds and of the H's loss, with zero-point terms, HSE06 was 0.35 eV off on average (16% of their size). That missed our marks, but beat predicting no change between like cases. The others' mean misses were: HISS 0.36 eV (17%), r²SCAN 0.39 eV (18%). At the Si and Ge of a channel, its barriers counted from H₂ in the gas were on average 0.33 eV too low (21%), and its energies to free an H atom 0.48 eV too high (18%). Some of the measured barriers count from H₂ dissolved in the oxide, which could move that first error by 0.1 eV (6%) either way. Those are all in Si, SiGe, SiC or SiO₂, and no other material's, passivant's or step's energy was checked. r²SCAN's anharmonic X–H stretches were on average 2.6% from 12 measured ones, some of them on free surfaces. That failed our check, as it did no better between like cases than predicting no change. Against 10 measured levels of dangling bonds at Si and SiC under SiO₂, HSE06 was 0.58 eV off on average (28% of the gap). That failed our check, as it did no better between like cases than predicting no change. On Si its +1/0 levels were on average 0.31 eV too low (28%), and its 0/−1 levels 0.13 eV too high (12%). On SiC those of a C adatom over a second-layer C, which may not be the measured centre, were 2.01 eV too high (62%). On the hollow site, which was tried afterwards, its +1/0 level was 0.43 eV too low (13%), and its 0/−1 level 0.92 eV too high (28%). Against 46 measured levels of main-group defects in bulk crystals, placed in the middle of such stacks' channels, HSE06 gave a value for 43, and was 0.13 eV off on average (7% of the gap). That missed our marks, but beat predicting no change between like cases. Against 24 measured levels of transition metals placed likewise, HSE06 was 0.18 eV off on average (13% of the gap). That passed our check. Against 9 measured levels in insulators, which are less surely assigned, HSE06 gave a value for 7, and was 0.54 eV off on average (8% of the insulator's calculated gap), mostly too low. That missed our marks, but beat predicting no change between like cases. Against 36 measured valence offsets at insulators, HSE06 was 0.73 eV off on average (36% of their size), mostly too low. That missed our marks, but beat predicting no change between like cases. HSE06's isotropic hyperfine couplings were a median of 22% from 9 measured ones. That missed our marks, but beat predicting no change between like cases. For SiO₂ on the polar faces of GaN, the HSE06 barrier for holes from GaN into amorphous SiO₂, at its (0001) face, is 1.16 eV (53%) under the median of 4 laboratories' measurements, which span 1.4 eV. For SiO₂ on the polar faces of GaN, the HSE06 barrier for holes from GaN into amorphous SiO₂, at its (000-1) face, is 1.60 eV (60%) under the median of 2 laboratories' measurements, which span 1.1 eV. For SiO₂ on the polar faces of GaN, the HSE06 barrier for electrons from GaN into amorphous SiO₂, at its (0001) face, is 0.31 eV (11%) over one laboratory's measurement. For SiO₂ on the polar faces of GaN, the HSE06 barrier for electrons from GaN into amorphous SiO₂, at its (000-1) face, is 1.10 eV (52%) over one laboratory's measurement."], "members": [{"member": "2 H", "note": "In HSE06's charge +4 the passivant has left the vacancy's neighbours, and bonds only to O162, O249 and O160. That charge's energies and levels are those of the open vacancy with the passivant beside it. In HSE06's charge +3 the passivant has left the vacancy's neighbours, and bonds only to O162 and O160. The vacancy has itself moved or spread, so that charge's energies and levels include a rearrangement, which the bare defect's may lack. Bare: In HSE06 these atoms have left their sites in the clean stack, by up to 2.0 Å: in charge +2, O158. The energies and levels of such a charge include that rearrangement. Bare: In HSE06's charge +2 the stack has rebonded well beyond the defect, and an atom over 5 Å away has moved by over 1 Å. Its energy and levels include that rearrangement. With the passivant: In HSE06's charge +3 every held start rebonded, so that the defect left the site at which it was made, or spread into the glass. A level to a charge that stayed includes that rearrangement, which needn't be undone when the carrier returns. With the passivant: In r²SCAN charge +4 lies 0.96 eV lower, by its relaxation alone, once the defect has moved to a site nearby, which isn't counted here. With the passivant: In HSE06 these atoms have left their sites in the clean stack, by up to 2.0 Å: in charge +4, O158; in charge +2, O162. The energies and levels of such a charge include that rearrangement.", "HSE06": 2.44, "HISS": 2.7, "TASK": 1.87, "r²SCAN": 1.77}, {"member": "NH", "note": "In HSE06's charge +2 the group has come apart, as H268 has left it. In HSE06's charge +1 the group has come apart, as H268 has left it. In HSE06's charge 0 the group has come apart, as H268 has left it. In HSE06's charge +2 the passivated vacancy has moved or spread, by the test that the bare one has. Such a charge's energies and levels include that rearrangement. Bare: In HSE06 these atoms have left their sites in the clean stack, by up to 2.0 Å: in charge +2, O158. The energies and levels of such a charge include that rearrangement. Bare: In HSE06's charge +2 the stack has rebonded well beyond the defect, and an atom over 5 Å away has moved by over 1 Å. Its energy and levels include that rearrangement. With the passivant: In HSE06 these atoms have left their sites in the clean stack, by up to 1.7 Å: in charge +2, N267 and O170. The energies and levels of such a charge include that rearrangement. With the passivant: In charge 0 the atoms ended in different forms in HSE06 and r²SCAN, so part of their difference is one of structure."}]}, {"quantity": "the level +1/0 with the passivant, in eV over the valence edge of GaN", "methods_and_checks": ["Plane-wave PAW DFT, with waves that fade out about a cutoff of 510 eV and end at 561, the one k-point (¼, ¼, ¼) and 0.01 eV of Gaussian smearing. The meta-GGA r²SCAN and the screened hybrid HSE06 each relaxed all the atoms, at a fixed lattice. The learned potential PET-MAD proposed the forms. Each defect is in its lowest held charge, and a group such as OH is whole unless a note says otherwise. A layer's band edges are calculated apart, in the same functional on a k-mesh, and lined up by the potential at its inner atoms. They are the bulk material's, and lack a thin layer's confinement, though a monolayer's are those of the lone sheet. A crystal's have r²SCAN's shift from spin–orbit coupling, which nothing else has, and a glass's lie in the tails of its bands. Against 10 measured activation energies of H₂'s reaction with dangling bonds and of the H's loss, with zero-point terms, HSE06 was 0.35 eV off on average (16% of their size). That missed our marks, but beat predicting no change between like cases. The others' mean misses were: HISS 0.36 eV (17%), r²SCAN 0.39 eV (18%). At the Si and Ge of a channel, its barriers counted from H₂ in the gas were on average 0.33 eV too low (21%), and its energies to free an H atom 0.48 eV too high (18%). Some of the measured barriers count from H₂ dissolved in the oxide, which could move that first error by 0.1 eV (6%) either way. Those are all in Si, SiGe, SiC or SiO₂, and no other material's, passivant's or step's energy was checked. r²SCAN's anharmonic X–H stretches were on average 2.6% from 12 measured ones, some of them on free surfaces. That failed our check, as it did no better between like cases than predicting no change. Against 10 measured levels of dangling bonds at Si and SiC under SiO₂, HSE06 was 0.58 eV off on average (28% of the gap). That failed our check, as it did no better between like cases than predicting no change. On Si its +1/0 levels were on average 0.31 eV too low (28%), and its 0/−1 levels 0.13 eV too high (12%). On SiC those of a C adatom over a second-layer C, which may not be the measured centre, were 2.01 eV too high (62%). On the hollow site, which was tried afterwards, its +1/0 level was 0.43 eV too low (13%), and its 0/−1 level 0.92 eV too high (28%). Against 46 measured levels of main-group defects in bulk crystals, placed in the middle of such stacks' channels, HSE06 gave a value for 43, and was 0.13 eV off on average (7% of the gap). That missed our marks, but beat predicting no change between like cases. Against 24 measured levels of transition metals placed likewise, HSE06 was 0.18 eV off on average (13% of the gap). That passed our check. Against 9 measured levels in insulators, which are less surely assigned, HSE06 gave a value for 7, and was 0.54 eV off on average (8% of the insulator's calculated gap), mostly too low. That missed our marks, but beat predicting no change between like cases. Against 36 measured valence offsets at insulators, HSE06 was 0.73 eV off on average (36% of their size), mostly too low. That missed our marks, but beat predicting no change between like cases. HSE06's isotropic hyperfine couplings were a median of 22% from 9 measured ones. That missed our marks, but beat predicting no change between like cases. For SiO₂ on the polar faces of GaN, the HSE06 barrier for holes from GaN into amorphous SiO₂, at its (0001) face, is 1.16 eV (53%) under the median of 4 laboratories' measurements, which span 1.4 eV. For SiO₂ on the polar faces of GaN, the HSE06 barrier for holes from GaN into amorphous SiO₂, at its (000-1) face, is 1.60 eV (60%) under the median of 2 laboratories' measurements, which span 1.1 eV. For SiO₂ on the polar faces of GaN, the HSE06 barrier for electrons from GaN into amorphous SiO₂, at its (0001) face, is 0.31 eV (11%) over one laboratory's measurement. For SiO₂ on the polar faces of GaN, the HSE06 barrier for electrons from GaN into amorphous SiO₂, at its (000-1) face, is 1.10 eV (52%) over one laboratory's measurement."], "members": [{"member": "2 H", "note": "In HSE06 these two charges are never the lowest together. In HSE06's charge +4 the passivant has left the vacancy's neighbours, and bonds only to O162, O249 and O160. That charge's energies and levels are those of the open vacancy with the passivant beside it. In HSE06's charge +3 the passivant has left the vacancy's neighbours, and bonds only to O162 and O160. The vacancy has itself moved or spread, so that charge's energies and levels include a rearrangement, which the bare defect's may lack. Bare: In HSE06 these atoms have left their sites in the clean stack, by up to 2.0 Å: in charge +2, O158. The energies and levels of such a charge include that rearrangement. Bare: In HSE06's charge +2 the stack has rebonded well beyond the defect, and an atom over 5 Å away has moved by over 1 Å. Its energy and levels include that rearrangement. With the passivant: In HSE06's charge +3 every held start rebonded, so that the defect left the site at which it was made, or spread into the glass. A level to a charge that stayed includes that rearrangement, which needn't be undone when the carrier returns. With the passivant: In r²SCAN charge +4 lies 0.96 eV lower, by its relaxation alone, once the defect has moved to a site nearby, which isn't counted here. With the passivant: In HSE06 these atoms have left their sites in the clean stack, by up to 2.0 Å: in charge +4, O158; in charge +2, O162. The energies and levels of such a charge include that rearrangement.", "HISS": 2.21, "TASK": 1.3, "r²SCAN": 1.29}, {"member": "F", "note": "In HSE06 these two charges are never the lowest together. Bare: In HSE06 these atoms have left their sites in the clean stack, by up to 2.0 Å: in charge +2, O158. The energies and levels of such a charge include that rearrangement. Bare: In HSE06's charge +2 the stack has rebonded well beyond the defect, and an atom over 5 Å away has moved by over 1 Å. Its energy and levels include that rearrangement.", "HSE06": 3.9, "HISS": 4.32, "TASK": 3.57, "r²SCAN": 3.21}, {"member": "H", "note": "In HSE06 these two charges are never the lowest together. In HSE06's charge +3 the passivant has left the vacancy's neighbours, and bonds only to O249. That charge's energies and levels are those of the open vacancy with the passivant beside it. In HSE06's charge +2 the passivant has left the vacancy's neighbours, and bonds only to N6. That charge's energies and levels are those of the open vacancy with the passivant beside it. In HSE06's charge +1 the passivant has left the vacancy's neighbours, and bonds only to N6. That charge's energies and levels are those of the open vacancy with the passivant beside it. Bare: In HSE06 these atoms have left their sites in the clean stack, by up to 2.0 Å: in charge +2, O158. The energies and levels of such a charge include that rearrangement. Bare: In HSE06's charge +2 the stack has rebonded well beyond the defect, and an atom over 5 Å away has moved by over 1 Å. Its energy and levels include that rearrangement. With the passivant: In r²SCAN charge +3 lies 0.89 eV lower, by its relaxation alone, once the defect has moved to a site nearby, which isn't counted here. With the passivant: In r²SCAN charge +2 lies 1.13 eV lower, by its relaxation alone, once the defect has moved to a site nearby, which isn't counted here. With the passivant: In r²SCAN charge +1 lies 0.75 eV lower, by its relaxation alone, once the defect has moved to a site nearby, which isn't counted here. With the passivant: In HSE06 these atoms have left their sites in the clean stack, by up to 2.0 Å: in charge +3, O158. The energies and levels of such a charge include that rearrangement.", "HSE06": 4.09, "TASK": 3.71, "r²SCAN": 3.29}, {"member": "NH", "note": "In HSE06 these two charges are never the lowest together. In HSE06's charge +2 the group has come apart, as H268 has left it. In HSE06's charge +1 the group has come apart, as H268 has left it. In HSE06's charge 0 the group has come apart, as H268 has left it. In HSE06's charge +2 the passivated vacancy has moved or spread, by the test that the bare one has. Such a charge's energies and levels include that rearrangement. Bare: In HSE06 these atoms have left their sites in the clean stack, by up to 2.0 Å: in charge +2, O158. The energies and levels of such a charge include that rearrangement. Bare: In HSE06's charge +2 the stack has rebonded well beyond the defect, and an atom over 5 Å away has moved by over 1 Å. Its energy and levels include that rearrangement. With the passivant: In HSE06 these atoms have left their sites in the clean stack, by up to 1.7 Å: in charge +2, N267 and O170. The energies and levels of such a charge include that rearrangement. With the passivant: In charge 0 the atoms ended in different forms in HSE06 and r²SCAN, so part of their difference is one of structure.", "HSE06": 0.9, "HISS": 1.3, "TASK": 0.54, "r²SCAN": 0.42}]}, {"quantity": "the level +1/−1 with the passivant, in eV over the valence edge of GaN", "methods_and_checks": ["Plane-wave PAW DFT, with waves that fade out about a cutoff of 510 eV and end at 561, the one k-point (¼, ¼, ¼) and 0.01 eV of Gaussian smearing. The meta-GGA r²SCAN and the screened hybrid HSE06 each relaxed all the atoms, at a fixed lattice. The learned potential PET-MAD proposed the forms. Each defect is in its lowest held charge, and a group such as OH is whole unless a note says otherwise. A layer's band edges are calculated apart, in the same functional on a k-mesh, and lined up by the potential at its inner atoms. They are the bulk material's, and lack a thin layer's confinement, though a monolayer's are those of the lone sheet. A crystal's have r²SCAN's shift from spin–orbit coupling, which nothing else has, and a glass's lie in the tails of its bands. Against 10 measured activation energies of H₂'s reaction with dangling bonds and of the H's loss, with zero-point terms, HSE06 was 0.35 eV off on average (16% of their size). That missed our marks, but beat predicting no change between like cases. The others' mean misses were: HISS 0.36 eV (17%), r²SCAN 0.39 eV (18%). At the Si and Ge of a channel, its barriers counted from H₂ in the gas were on average 0.33 eV too low (21%), and its energies to free an H atom 0.48 eV too high (18%). Some of the measured barriers count from H₂ dissolved in the oxide, which could move that first error by 0.1 eV (6%) either way. Those are all in Si, SiGe, SiC or SiO₂, and no other material's, passivant's or step's energy was checked. r²SCAN's anharmonic X–H stretches were on average 2.6% from 12 measured ones, some of them on free surfaces. That failed our check, as it did no better between like cases than predicting no change. Against 10 measured levels of dangling bonds at Si and SiC under SiO₂, HSE06 was 0.58 eV off on average (28% of the gap). That failed our check, as it did no better between like cases than predicting no change. On Si its +1/0 levels were on average 0.31 eV too low (28%), and its 0/−1 levels 0.13 eV too high (12%). On SiC those of a C adatom over a second-layer C, which may not be the measured centre, were 2.01 eV too high (62%). On the hollow site, which was tried afterwards, its +1/0 level was 0.43 eV too low (13%), and its 0/−1 level 0.92 eV too high (28%). Against 46 measured levels of main-group defects in bulk crystals, placed in the middle of such stacks' channels, HSE06 gave a value for 43, and was 0.13 eV off on average (7% of the gap). That missed our marks, but beat predicting no change between like cases. Against 24 measured levels of transition metals placed likewise, HSE06 was 0.18 eV off on average (13% of the gap). That passed our check. Against 9 measured levels in insulators, which are less surely assigned, HSE06 gave a value for 7, and was 0.54 eV off on average (8% of the insulator's calculated gap), mostly too low. That missed our marks, but beat predicting no change between like cases. Against 36 measured valence offsets at insulators, HSE06 was 0.73 eV off on average (36% of their size), mostly too low. That missed our marks, but beat predicting no change between like cases. HSE06's isotropic hyperfine couplings were a median of 22% from 9 measured ones. That missed our marks, but beat predicting no change between like cases. For SiO₂ on the polar faces of GaN, the HSE06 barrier for holes from GaN into amorphous SiO₂, at its (0001) face, is 1.16 eV (53%) under the median of 4 laboratories' measurements, which span 1.4 eV. For SiO₂ on the polar faces of GaN, the HSE06 barrier for holes from GaN into amorphous SiO₂, at its (000-1) face, is 1.60 eV (60%) under the median of 2 laboratories' measurements, which span 1.1 eV. For SiO₂ on the polar faces of GaN, the HSE06 barrier for electrons from GaN into amorphous SiO₂, at its (0001) face, is 0.31 eV (11%) over one laboratory's measurement. For SiO₂ on the polar faces of GaN, the HSE06 barrier for electrons from GaN into amorphous SiO₂, at its (000-1) face, is 1.10 eV (52%) over one laboratory's measurement."], "members": [{"member": "F", "note": "Bare: In HSE06 these atoms have left their sites in the clean stack, by up to 2.0 Å: in charge +2, O158. The energies and levels of such a charge include that rearrangement. Bare: In HSE06's charge +2 the stack has rebonded well beyond the defect, and an atom over 5 Å away has moved by over 1 Å. Its energy and levels include that rearrangement.", "HSE06": 3.41, "HISS": 3.81, "TASK": 2.8, "r²SCAN": 2.79}, {"member": "H", "note": "In HSE06's charge +3 the passivant has left the vacancy's neighbours, and bonds only to O249. That charge's energies and levels are those of the open vacancy with the passivant beside it. In HSE06's charge +2 the passivant has left the vacancy's neighbours, and bonds only to N6. That charge's energies and levels are those of the open vacancy with the passivant beside it. In HSE06's charge +1 the passivant has left the vacancy's neighbours, and bonds only to N6. That charge's energies and levels are those of the open vacancy with the passivant beside it. Bare: In HSE06 these atoms have left their sites in the clean stack, by up to 2.0 Å: in charge +2, O158. The energies and levels of such a charge include that rearrangement. Bare: In HSE06's charge +2 the stack has rebonded well beyond the defect, and an atom over 5 Å away has moved by over 1 Å. Its energy and levels include that rearrangement. With the passivant: In r²SCAN charge +3 lies 0.89 eV lower, by its relaxation alone, once the defect has moved to a site nearby, which isn't counted here. With the passivant: In r²SCAN charge +2 lies 1.13 eV lower, by its relaxation alone, once the defect has moved to a site nearby, which isn't counted here. With the passivant: In r²SCAN charge +1 lies 0.75 eV lower, by its relaxation alone, once the defect has moved to a site nearby, which isn't counted here. With the passivant: In HSE06 these atoms have left their sites in the clean stack, by up to 2.0 Å: in charge +3, O158. The energies and levels of such a charge include that rearrangement.", "HSE06": 3.66, "HISS": 4.1, "TASK": 3.13, "r²SCAN": 2.99}], "agreement": {"margin": 0.05, "HISS against HSE06": {"on_each_member's_sign": {"agree": 2, "disagree": 0}, "on_each_pair's_order": {"agree": 1, "disagree": 0}, "mean_difference": 0.42, "mean_absolute_difference_as_percent_of_the_mean_size": 11.9, "mean_absolute_difference_in_changes_between_members_as_percent_of_their_mean_size": 16.0}, "TASK against HSE06": {"on_each_member's_sign": {"agree": 2, "disagree": 0}, "on_each_pair's_order": {"agree": 1, "disagree": 0}, "mean_difference": -0.57, "mean_absolute_difference_as_percent_of_the_mean_size": 16.1, "mean_absolute_difference_in_changes_between_members_as_percent_of_their_mean_size": 32.0}, "r²SCAN against HSE06": {"on_each_member's_sign": {"agree": 2, "disagree": 0}, "on_each_pair's_order": {"agree": 1, "disagree": 0}, "mean_difference": -0.645, "mean_absolute_difference_as_percent_of_the_mean_size": 18.2, "mean_absolute_difference_in_changes_between_members_as_percent_of_their_mean_size": 20.0}}}, {"quantity": "the level 0/−1 with the passivant, in eV over the valence edge of GaN", "methods_and_checks": ["Plane-wave PAW DFT, with waves that fade out about a cutoff of 510 eV and end at 561, the one k-point (¼, ¼, ¼) and 0.01 eV of Gaussian smearing. The meta-GGA r²SCAN and the screened hybrid HSE06 each relaxed all the atoms, at a fixed lattice. The learned potential PET-MAD proposed the forms. Each defect is in its lowest held charge, and a group such as OH is whole unless a note says otherwise. A layer's band edges are calculated apart, in the same functional on a k-mesh, and lined up by the potential at its inner atoms. They are the bulk material's, and lack a thin layer's confinement, though a monolayer's are those of the lone sheet. A crystal's have r²SCAN's shift from spin–orbit coupling, which nothing else has, and a glass's lie in the tails of its bands. Against 10 measured activation energies of H₂'s reaction with dangling bonds and of the H's loss, with zero-point terms, HSE06 was 0.35 eV off on average (16% of their size). That missed our marks, but beat predicting no change between like cases. The others' mean misses were: HISS 0.36 eV (17%), r²SCAN 0.39 eV (18%). At the Si and Ge of a channel, its barriers counted from H₂ in the gas were on average 0.33 eV too low (21%), and its energies to free an H atom 0.48 eV too high (18%). Some of the measured barriers count from H₂ dissolved in the oxide, which could move that first error by 0.1 eV (6%) either way. Those are all in Si, SiGe, SiC or SiO₂, and no other material's, passivant's or step's energy was checked. r²SCAN's anharmonic X–H stretches were on average 2.6% from 12 measured ones, some of them on free surfaces. That failed our check, as it did no better between like cases than predicting no change. Against 10 measured levels of dangling bonds at Si and SiC under SiO₂, HSE06 was 0.58 eV off on average (28% of the gap). That failed our check, as it did no better between like cases than predicting no change. On Si its +1/0 levels were on average 0.31 eV too low (28%), and its 0/−1 levels 0.13 eV too high (12%). On SiC those of a C adatom over a second-layer C, which may not be the measured centre, were 2.01 eV too high (62%). On the hollow site, which was tried afterwards, its +1/0 level was 0.43 eV too low (13%), and its 0/−1 level 0.92 eV too high (28%). Against 46 measured levels of main-group defects in bulk crystals, placed in the middle of such stacks' channels, HSE06 gave a value for 43, and was 0.13 eV off on average (7% of the gap). That missed our marks, but beat predicting no change between like cases. Against 24 measured levels of transition metals placed likewise, HSE06 was 0.18 eV off on average (13% of the gap). That passed our check. Against 9 measured levels in insulators, which are less surely assigned, HSE06 gave a value for 7, and was 0.54 eV off on average (8% of the insulator's calculated gap), mostly too low. That missed our marks, but beat predicting no change between like cases. Against 36 measured valence offsets at insulators, HSE06 was 0.73 eV off on average (36% of their size), mostly too low. That missed our marks, but beat predicting no change between like cases. HSE06's isotropic hyperfine couplings were a median of 22% from 9 measured ones. That missed our marks, but beat predicting no change between like cases. For SiO₂ on the polar faces of GaN, the HSE06 barrier for holes from GaN into amorphous SiO₂, at its (0001) face, is 1.16 eV (53%) under the median of 4 laboratories' measurements, which span 1.4 eV. For SiO₂ on the polar faces of GaN, the HSE06 barrier for holes from GaN into amorphous SiO₂, at its (000-1) face, is 1.60 eV (60%) under the median of 2 laboratories' measurements, which span 1.1 eV. For SiO₂ on the polar faces of GaN, the HSE06 barrier for electrons from GaN into amorphous SiO₂, at its (0001) face, is 0.31 eV (11%) over one laboratory's measurement. For SiO₂ on the polar faces of GaN, the HSE06 barrier for electrons from GaN into amorphous SiO₂, at its (000-1) face, is 1.10 eV (52%) over one laboratory's measurement."], "members": [{"member": "F", "note": "In HSE06 these two charges are never the lowest together. Bare: In HSE06 these atoms have left their sites in the clean stack, by up to 2.0 Å: in charge +2, O158. The energies and levels of such a charge include that rearrangement. Bare: In HSE06's charge +2 the stack has rebonded well beyond the defect, and an atom over 5 Å away has moved by over 1 Å. Its energy and levels include that rearrangement.", "HSE06": 2.92, "HISS": 3.31, "TASK": 2.03, "r²SCAN": 2.37}, {"member": "H", "note": "In HSE06 these two charges are never the lowest together. In HSE06's charge +3 the passivant has left the vacancy's neighbours, and bonds only to O249. That charge's energies and levels are those of the open vacancy with the passivant beside it. In HSE06's charge +2 the passivant has left the vacancy's neighbours, and bonds only to N6. That charge's energies and levels are those of the open vacancy with the passivant beside it. In HSE06's charge +1 the passivant has left the vacancy's neighbours, and bonds only to N6. That charge's energies and levels are those of the open vacancy with the passivant beside it. Bare: In HSE06 these atoms have left their sites in the clean stack, by up to 2.0 Å: in charge +2, O158. The energies and levels of such a charge include that rearrangement. Bare: In HSE06's charge +2 the stack has rebonded well beyond the defect, and an atom over 5 Å away has moved by over 1 Å. Its energy and levels include that rearrangement. With the passivant: In r²SCAN charge +3 lies 0.89 eV lower, by its relaxation alone, once the defect has moved to a site nearby, which isn't counted here. With the passivant: In r²SCAN charge +2 lies 1.13 eV lower, by its relaxation alone, once the defect has moved to a site nearby, which isn't counted here. With the passivant: In r²SCAN charge +1 lies 0.75 eV lower, by its relaxation alone, once the defect has moved to a site nearby, which isn't counted here. With the passivant: In HSE06 these atoms have left their sites in the clean stack, by up to 2.0 Å: in charge +3, O158. The energies and levels of such a charge include that rearrangement.", "HSE06": 3.23, "HISS": 3.66, "TASK": 2.54, "r²SCAN": 2.7}], "agreement": {"margin": 0.05, "HISS against HSE06": {"on_each_member's_sign": {"agree": 2, "disagree": 0}, "on_each_pair's_order": {"agree": 1, "disagree": 0}, "mean_difference": 0.41, "mean_absolute_difference_as_percent_of_the_mean_size": 13.3, "mean_absolute_difference_in_changes_between_members_as_percent_of_their_mean_size": 12.9}, "TASK against HSE06": {"on_each_member's_sign": {"agree": 2, "disagree": 0}, "on_each_pair's_order": {"agree": 1, "disagree": 0}, "mean_difference": -0.79, "mean_absolute_difference_as_percent_of_the_mean_size": 25.7, "mean_absolute_difference_in_changes_between_members_as_percent_of_their_mean_size": 64.5}, "r²SCAN against HSE06": {"on_each_member's_sign": {"agree": 2, "disagree": 0}, "on_each_pair's_order": {"agree": 1, "disagree": 0}, "mean_difference": -0.54, "mean_absolute_difference_as_percent_of_the_mean_size": 17.6, "mean_absolute_difference_in_changes_between_members_as_percent_of_their_mean_size": 6.5}}}]}